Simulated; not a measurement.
{"formula": "Ta(PO4)2", "space_group": "Pnma", "property": "magnetic ground state among collinear orders", "method": {"name": "r²SCAN", "program": "dft", "known_error": "On insulators without a U in our tests, it told rightly whether a magnet has a net moment or is an antiferromagnet in 124 of 135, missed measured ordered moments by 0.4 μB on average, and gave an order to 9 of 22 that really have none. Its competing phases and elements may have used any of our builds. Put on one zero, their energies agreed within 0.13 meV per atom in nine of ten, but about one magnetic run in fifty ended in another state."}, "notes": ["The moments are spins alone, and a site's is that within a sphere whose radius is about 0.4 of its atom's shortest bond.", "A label such as O2 counts that element's sites, in the structure's order.", "The values with spin–orbit coupling rest on a further run, with no atom moved and the spins started along c. All the others leave it out.", "Where the moments lie on non-metals, the gap in r²SCAN can be far narrower than a hybrid functional's."], "caution": "Some of these results are doubtful; see the notes after them.", "values": {"magnetic_order": "ferromagnetic", "kind_of_order_is_decided_in_this_method": false, "net_moment_μB_per_formula_unit": 1.0, "magnetisation_T": 0.077, "site_moments_μB": {"O2": 0.22, "O4": 0.41, "O6": 0.05}, "with_spin_orbit": {"sizes_of_spin_moments_μB": {"O": {"from": 0.01, "to": 0.41}}, "net_spin_moment_μB_per_formula_unit": 1.0}, "without_it_on_the_same_k_points": {"sizes_of_spin_moments_μB": {"O": {"from": 0.01, "to": 0.41}}, "net_spin_moment_μB_per_formula_unit": 1.0}, "list_of_orders": [{"order": "parallel spins", "energy_meV_per_magnetic_atom": 0}, {"order": "spins opposed in all of the O2–O2 pairs at 4.44 Å and half of the O2–O4 pairs at 5.22 Å", "energy_meV_per_magnetic_atom": 0.2}, {"order": "spins opposed in half of the O2–O2 pairs at 4.44 Å and half of the O2–O4 pairs at 5.22 Å", "energy_meV_per_magnetic_atom": 0.2}]}, "structure": {"cell": {"a": 15.151, "b": 5.256, "c": 7.567}, "sites": [["Ta", "4c", 0.1168, 0.25, 0.1563], ["P", "4c", 0.0111, 0.25, 0.7601], ["P", "4c", 0.3057, 0.25, 0.4041], ["O", "4c", 0.0324, 0.25, 0.9607], ["O", "4c", 0.0922, 0.25, 0.6484], ["O", "4c", 0.2114, 0.25, 0.3281], ["O", "4c", 0.3757, 0.25, 0.2569], ["O", "8d", 0.0501, 0.5168, 0.2711], ["O", "8d", 0.1841, 0.512, 1.0179]], "relaxed_in": "r²SCAN", "starting_structure": "a calculated one from the Alexandria database"}, "ground_state": {"method": "r²SCAN", "program": "dft", "energy_above_hull_meV_per_atom": 106}, "notes_on_the_results": {"notes": ["By their coarse meshes of k-points, the list's energies can be several meV off.", "The lowest orders that were compared lie within 1 meV per magnetic atom of each other, so in this method the crystal would order only below about 10 K, if at all, unless other pairs of spins couple more strongly.", "The magnetic order is undecided, since the lowest states are too close to rank with confidence. One of them has a net moment of 0.5 μB per formula unit, and the values are for another.", "This is the lowest state found from 54 collinear starts. The list's distances and energies, per magnetic atom, are from rougher runs with fewer k-points, on the structure relaxed from parallel spins. The list leaves out further states, from +0.2 up. The atoms that count as magnetic here are 1/4 of the O."]}}